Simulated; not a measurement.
{"formula": "CaYCuZn", "space_group": "P4mm", "property": "optical response and colour of a metal", "method": {"name": "r²SCAN", "program": "dft", "known_error": "In our tests on 21 metals, its reflectance near 633 nm missed the measured one by 4 percentage points in the median, but by 19 to 28 in copper, TiN and AuAl₂, and in an earlier test by 38 in VN."}, "notes": ["The spectrum is that of independent particles, without local fields or spin–orbit coupling. The free electrons' damping isn't calculated, but taken as 0.1 eV. The transitions between bands are smeared by 0.1 eV, and their lifetimes, which would smooth peaks and dips, are left out.", "A reflectance is a flat surface's at normal incidence, and the colour is that of its mirror reflection in daylight. They and ε are means over polarisations. The film is free-standing and has that mean ε, and the sunlight is AM1.5G. The sphere is far smaller than the wavelength, and a value for a range is a mean over photon energy. The dip is the lowest clear local minimum from 390 to 750 nm, and its place is only rough.", "r²SCAN puts the filled d bands of Cu too high, so any transitions from them begin too low, in a true metal by some tenths of an eV.", "The lowest plasmon is taken as the first energy at which ε₁ rises through zero with an ε₂ under 2, or under 5 if that zero is sharp. The strongest peak of energy loss can lie far higher. Over 8 eV ε₁ often grazes zero, so the plasmon can be many eV wide, and another zero could have counted. Its energy hasn't been tested against measurement."], "structure": {"cell": {"a": 3.55, "c": 7.143}, "sites": [["Ca", "1a", 0, 0, 0], ["Y", "1a", 0, 0, 0.4853], ["Cu", "1b", 0.5, 0.5, 0.2748], ["Zn", "1b", 0.5, 0.5, 0.7229]], "relaxed_in": "r²SCAN", "starting_structure": "a calculated one from the Alexandria database"}, "values": {"unscreened_plasma_energy_of_free_electrons_eV": 4.04, "least_unscreened_plasma_energy_over_polarisations_eV": 3.18, "polarisation_of_plasmon_and_onset": "across c", "lowest_plasmon_eV": 11.85, "interband_onset_eV": null, "reflectance_percent": {"450 nm": 39, "550 nm": 41, "633 nm": 52, "650 nm": 56}, "permittivity_at_633_nm": {"ε1": -4.0, "ε2": 6.5}, "dip_in_reflectance": {"wavelength_nm": 440, "reflectance_percent": 39}, "interband_ε2": {"0.5 eV": 104, "0.75 eV": 41, "1 eV": 28, "1.25 eV": 19, "1.5 eV": 11, "2 eV": 6.2, "3 eV": 9.3, "5 eV": 5.0}, "plasmonic_quality_−ε1/ε2_at_633_nm": 0.61, "colour_CIELAB": {"L*": 71, "a*": 5, "b*": 3, "C*": 6}, "sunlight_absorbed_by_an_opaque_piece_percent": 38, "daylight_through_a_10_nm_film_percent": 47, "width_of_hyperbolic_range_eV": 0.0, "absorption_of_a_small_sphere_in_water_um2_per_um3": {"400 to 700 nm": 28, "700 to 1350 nm": 6.3}, "mean_interband_ε2_from_800_to_2500_nm": 34}, "ground_state": {"method": "r²SCAN", "program": "dft", "energy_above_hull_meV_per_atom": 46, "magnetic_order": "none"}, "notes_on_the_results": {"notes": ["The free electrons' plasma energy is 4.04 eV (4.4 across c and 3.2 along c). The plasmon is given for light polarised across c, where the crystal conducts best. That polarisation's ε₁ first rises through zero at 2.80 eV, but with an ε₂ of 8.7 that is too damped to count as a plasmon. The lowest zero that is sharp, or has little loss, is the plasmon at 11.85 eV.", "Up to 8 eV, the mean ε₂ of the transitions between bands has a local peak of 9.5 at 3.1 eV. For light polarised across c, the ε₂ of the transitions between bands is already over 1 at 0.3 eV, the lowest energy that is looked at, so no onset is given. A clear window, in which it stays under 1 just above the plasmon, is looked for only where the plasmon lies under 5 eV.", "At 633 nm, depending on the polarisation, it reflects 49% across c and 57% along c, a contrast of 8 points.", "Between 0.5 and 5 eV, a small sphere of it in water absorbs with its most prominent peak at 2.00 eV, where its cross-section for each volume is 33 μm² per μm³ and ε is −2.5 + 6.3i for the polarisation that absorbs most. By 5 eV that cross-section has risen further, to 95. The sphere's plasmon needs ε₁ near −3.5 and a small ε₂.", "From 2.41 eV to 2.79 eV, ε₁ is negative for one polarisation and positive for another, and that is the widest of several such stretches. But to count as hyperbolic it has to be larger in size than ε₂ in both, and no such range is 0.05 eV wide. Within that stretch it comes nearest at 2.56 eV, where ε is −0.82 + 9.0i across c and 0.76 + 7.7i along c."]}, "run_times": {"this_property": ["r²SCAN single point with independent-particle optics (4 atoms, 648 k-points, 324-point k-mesh for the optics, 64 bands, k·p interpolation between the k-points): 25 s on 4 vCPUs (AMD EPYC)."]}}